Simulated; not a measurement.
{"formula": "NaLi2AcAs2", "space_group": "P-3m1", "property": "orbital make-up of the electronic states", "method": {"name": "r²SCAN, with Löwdin's projections of the states", "program": "our DFT code", "known_error": "In our tests on 61 crystals, our DFT code and VASP agreed within 0.05 eV on a centre and 1 point on a share nine times in ten, but another choice of orbitals often changes a share by 10 to 60% of itself, and typically moves a centre by 0.1 eV, or by 0.3 for an early metal's d and 0.7 for a metal's p."}, "notes": ["Our DFT code projects the states on free atoms' orbitals, made orthogonal by Löwdin's method, and our own script averages over energy, so counts and shares are approximate.", "A shell's centre is the mean energy of the middle 80% of its filled states, over all its element's atoms, and its marks are the means around their 10% and 90% points. Its count includes its share of the bonds, so a formally empty shell has one too.", "Energies are from the valence-band top, and states are counted down to −12 eV, or −17 for Ac 6d, As 4s and As 4p. A shell may have gaps between its marks, so its centre is a mean and needn't be a level. Weight in a distant band can pull a mark far out, and the centre too.", "The shares of the highest filled and the lowest empty state are means over any states that are degenerate with them. Those within 0.3 eV can differ, since a flatter band nearby can outweigh that state.", "The rest of the states lies in shells that aren't named, such as most elements' outer s, or in no orbital, as between the atoms. Most metals' empty p shells aren't projected on, so their neighbours' counts and shares take in part of that weight.", "The d shell of Ac is wide enough to take in part of the neighbours' states, so its weight in the filled states can be too high.", "The f shell of Ac is empty in the free atom, so its count is mixed in from other states, and its weight in the filled states depends much on the projection.", "The values leave out spin–orbit coupling.", "The remaining notes are on the crystal's structure and ground state.", "The gap in r²SCAN is typically 20 to 30% too narrow, by our tests."], "values": {"filled_shells": {"Ac 6d": {"electrons_per_atom": 2.0, "centre_eV": null, "lower_mark_eV": null, "upper_mark_eV": -0.9}, "Ac 5f": {"electrons_per_atom": 0.4, "centre_eV": -2.31, "lower_mark_eV": -9.4, "upper_mark_eV": -0.5}, "As 4s": {"electrons_per_atom": 1.6, "centre_eV": -9.56, "lower_mark_eV": -9.9, "upper_mark_eV": -8.9}, "As 4p": {"electrons_per_atom": 4.4, "centre_eV": -1.55, "lower_mark_eV": -2.8, "upper_mark_eV": -0.7}}, "shares_within_0.3_eV_of_the_valence_band_top_percent": {"As 4p": 83, "Ac 5f": 9, "Ac 6d": 4, "the rest": 3}, "shares_within_0.3_eV_of_the_conduction_band_bottom_percent": {"Ac 6d": 74, "As 4p": 12, "Ac 5f": 2, "As 4s": 1, "the rest": 12}, "shares_of_the_highest_filled_state_percent": {"As 4p": 83, "Ac 5f": 14, "the rest": 3}, "shares_of_the_lowest_empty_state_percent": {"Ac 6d": 84, "As 4p": 6, "the rest": 9}}, "structure": {"cell": {"a": 4.514, "c": 7.414}, "sites": [["Na", "1a", 0, 0, 0], ["Li", "2d", "1/3", "2/3", 0.1451], ["Ac", "1b", 0, 0, 0.5], ["As", "2d", "1/3", "2/3", 0.7596]], "relaxed_in": "r²SCAN", "starting_structure": "a calculated one from the Alexandria database"}, "ground_state": {"method": "r²SCAN", "program": "our DFT code", "energy_above_hull_meV_per_atom": 0, "magnetic_order": "none"}, "notes_on_the_results": {"notes": ["Part of Ac 6d lies far down, among the s bands, which pull its lower mark down to −9.6 eV, and can pull its centre too, which comes out at −2.58 eV, so neither is given as a value."]}, "run_times": {"this_property": ["Our DFT code, r²SCAN single point with density of states (6 atoms, 196 k-points, 1,568-point k-mesh for the density of states): 40 s on 4 vCPUs (Intel Xeon)."]}}